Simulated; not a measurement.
{"formula": "NbON", "space_group": "P2_1/c", "property": "dielectric response", "method": {"name": "r²SCAN perturbation theory, at 0 K", "program": "dft", "known_error": "In our tests against measurements, in r²SCAN, electronic permittivities over 5, in transition metals' compounds, were typically 16% too high (12 crystals), and static ones from 20 to 40 were 16% off (20, mostly measured at room temperature)."}, "notes": ["The indices and the reflectance, at normal incidence, hold well below the gap and above the vibrations, and the polarisability is by Clausius and Mossotti's relation. A single permittivity is a mean over directions, and the single index and the reflectance follow from the mean electronic permittivity. The principal indices are listed lowest first, and the birefringence is their spread.", "Tensors have x along a and y in the plane of a and b, and a Born tensor is that of the atom at its site's listed position, with a row for each direction of the field.", "The listed frequencies are harmonic, at Γ and transverse, with each degenerate set given once. Stability away from Γ wasn't calculated.", "The remaining notes are on the crystal's structure and ground state.", "The gap in r²SCAN is typically 20 to 30% too narrow, by our tests."], "caution": "Some of these results are doubtful; see the notes after them.", "values": {"static_permittivity": 29.8, "electronic_permittivity": 9.39, "ionic_permittivity": 20.4, "refractive_index": 3.06, "principal_refractive_indices": [2.91, 3.049, 3.226], "birefringence": 0.316, "reflectance_below_the_gap": 0.258, "electronic_polarisability_Å3_per_formula_unit": 5.65, "static_permittivity_tensor": [[26.5, 0, -2.2], [0, 39.7, 0], [-2.2, 0, 23.2]], "electronic_permittivity_tensor": [[8.5, 0, -0.16], [0, 10.4, 0], [-0.16, 0, 9.26]], "born_charges_e": [{"site": "Nb", "mean": 6.56, "tensor": [[6.37, 0.55, -0.1], [0.45, 7.28, 0.18], [-0.04, -0.31, 6.02]]}, {"site": "O", "mean": -3.03, "tensor": [[-3.9, 1.8, -0.13], [1.75, -3.02, -0.87], [-0.3, -0.68, -2.16]]}, {"site": "N", "mean": -3.53, "tensor": [[-2.47, 0.39, 0.23], [0.64, -4.26, 0.51], [0.34, 0.5, -3.87]]}], "infrared_active_frequencies_cm-1": [213, 250, 256, 263, 316, 377, 415, 424, 431, 482, 498, 523, 596, 748, 788], "permittivity_that_each_adds": [0.34, 1.4, 2.88, 0.24, 0.15, 2.73, 2.37, 2.13, 3.57, 2.16, 0.31, 2.03, 0.02, 0.07, 0.02], "other_optical_frequencies_cm-1": [152, 181, 188, 200, 235, 301, 340, 368, 398, 428, 476, 481, 504, 629, 665, 702, 726, 809], "highest_polar_longitudinal_frequency_cm-1": 805}, "structure": {"cell": {"a": 4.982, "b": 5.04, "c": 5.197, "beta": 99.72}, "sites": [["Nb", "4e", 0.2074, 0.0483, 0.2804], ["O", "4e", 0.4394, 0.1782, 0.6503], ["N", "4e", 0.0547, 0.7451, 0.5253]], "relaxed_in": "r²SCAN", "starting_structure": "a measured one from the Crystallography Open Database"}, "ground_state": {"method": "r²SCAN", "program": "dft", "energy_above_hull_meV_per_atom": 0, "magnetic_order": "none"}, "notes_on_the_results": {"notes": ["The k-mesh may be coarse for the vibrations. It wasn't refined further, since a small error in their forces would change the static permittivity by under 4%.", "Of the 20.4 that the ions add to the mean permittivity, 3.57 comes from the vibration at 431 cm⁻¹ (kinetic energy 74% N, 14% O and 12% Nb), 2.88 from that at 256 cm⁻¹ (51% O and 49% Nb) and 2.73 from that at 377 cm⁻¹ (70% O, 18% Nb and 12% N). The lowest vibration that adds 0.1 or more is at 213 cm⁻¹ (96% Nb), and adds 0.34. The polar vibrations' mean frequency, weighted by what each adds and taken over inverse squares, is 356 cm⁻¹.", "The lowest optical vibration's kinetic energy is 61% O and 32% Nb, and the highest one's 79% N and 21% O.", "The structure's symmetry forbids piezoelectricity."]}, "run_times": {"this_property": ["r²SCAN DFPT Γ-point phonons, permittivity and Born charges with their ground state (12 atoms, 120 k-points, further k-points of its own for the field's response): 26 s on 16 vCPUs (AMD EPYC)."]}}